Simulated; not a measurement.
{"title": "Co-reactant's ligand exchange, on hydroxylated monoclinic ZrO₂(-111), with 4.5 bridging OH per nm²: first Ti(NMe₂)₄ binds at O–H and loses NMe₂ as HNMe₂; and in this step H₂O replaces the grafted group's NMe₂ with OH, releasing HNMe₂", "sort": "co-reactant's ligand exchange", "process": "Steps of this sort occur in a co-reactant's half-cycle of atomic layer deposition. These molecules and this surface are one of many combinations that were calculated for comparison, and need not be a working process.", "equation": "O–Ti(NMe₂)₃* + H₂O → O–Ti(NMe₂)₂(OH)* + HNMe₂", "notation": "A star marks what is bound to the surface. The atoms before a grafted atom count the surface's hydrogens that its ligands have taken, and it may be bonded to more. NMe₂ is dimethylamido.", "surface": "hydroxylated monoclinic ZrO₂(-111), with 4.5 bridging OH per nm², carrying the product of O–H* + Ti(NMe₂)₄ → O–Ti(NMe₂)₃* + HNMe₂. Its Ti atom is bonded to two O of the face's own", "molecules": ["Ti(NMe₂)₄, tetrakis(dimethylamido)titanium (TDMAT)", "H₂O, water", "HNMe₂, dimethylamine"], "series": [{"series": "on several surfaces: first Ti(NMe₂)₄ binds at X–H and loses NMe₂ as HNMe₂; and in this step H₂O replaces the grafted group's NMe₂ with OH, releasing HNMe₂", "what_changes": "the surface", "here": "hydroxylated monoclinic ZrO₂(-111), with 4.5 bridging OH per nm²"}, {"series": "on hydroxylated monoclinic ZrO₂(-111), with 4.5 bridging OH per nm²: first M(NMe₂)₄ binds at O–H and loses NMe₂ as HNMe₂; and in this step H₂O replaces the grafted group's NMe₂ with OH, releasing HNMe₂", "what_changes": "the central atom M", "here": "Ti"}, {"series": "on hydroxylated monoclinic ZrO₂(-111), with 4.5 bridging OH per nm²: first TiL₄ binds at O–H and loses L as HL; and in this step H₂O replaces the grafted group's L with OH, releasing HL", "what_changes": "the ligand L", "here": "NMe₂"}], "method": {"slab": "The slab was cut from the bulk crystal, with 3 trilayers, of which the lowest is held. Water was split on it, at places that were sought with the learned potential PET-MAD and ranked in r²SCAN+rVV10. Its back has the same ending, which is held too. The cell has r²SCAN+rVV10's own lattice constants. Every OH bridges two Zr, whereas half of those on the like face of HfO₂ are terminal, so the two differ in their sites as well as their cation. For this record DFT relaxed all but the 45 held atoms of the slab's 153 (TiZr₃₆C₆H₂₉N₃O₇₈), in a periodic cell of 11.97 by 12.18 Å at 114° (1.33 nm²) that is 27.5 Å high. Any DFT that went into making the slab beforehand, as for its lattice constants, was done in our DFT code, another plane-wave PAW code.", "dft": "Plane-wave PAW DFT in VASP 6.6.1, with a cutoff of 500 eV, the Γ point alone, Gaussian smearing of 0.01 eV and a dipole correction. Each gas is one molecule in a box, at the same cutoff. The PAW datasets are VASP's C_GW_new, H_GW, N_GW_new, O_GW_new, Ti_sv_GW and Zr_sv_GW, whose projectors are applied in real space on slabs. Structures were converged on r²SCAN+rVV10's own forces, to 0.03 eV/Å unless a doubt says otherwise, by our optimiser, in which a learned potential only chooses the next point. Each energy is then a single point from a fresh start, with its total moment held at a whole number. Where a closed shell on a slab had orbitals that polarise easily, or a narrow gap, a start with opposed moments was tried too, and a triplet if that won, if the gap was narrow or, in r²SCAN+rVV10, if one atom had filled and empty levels close together. A molecule with a small gap was tried at other total moments. Other methods began from r²SCAN+rVV10's moments, and on a slab kept an open shell's total. The lowest state is given, and that search can miss a lower one. The values in HSE06-D3(BJ), rev-vdW-DF2 and RPBE are such single points on r²SCAN+rVV10's structures, and not those methods' own minima or saddles. RPBE has no dispersion term, so can put a state that dispersion binds, as it does a large adsorbed molecule, far too high. Short launches in RPBE start each run, seed its spins, and print the charges of r²SCAN+rVV10's orbitals, which they then hold still. Their energies and forces, of which VASP can warn, aren't used.", "search": "Paths were searched with the potential PET-MAD (PET-MAD-S 1.6, learned from r²SCAN without spin), with D3(BJ) added. From 7 choices of reacting atoms it relaxed 192 poses with the bonds half made, tried to climb from 32 of them to saddles, and drove the bonds from 20 other starts, and found 29 paths, repeats included. The choices were of these sorts: at the grafted Ti, with the molecule's hydrogen going straight to the NMe₂; at the grafted Ti, with the molecule's proton passed on by an OH bonded to two Zr. A second learned potential made 144 further searches for saddles and relaxed 200 poses of the adsorbed gas. 6 of the lowest paths were then tried in DFT. The record gives one that runs downhill from the gas if there is one, and otherwise the lowest, preferring those without side reactions. Each saddle has a negative curvature in DFT, and was followed down on both sides. A lower path, or another reaction altogether, may exist. Any barrier between the gas and the path's start wasn't searched for in DFT.", "zero_point_terms": "They are harmonic, from the vibrations of 17 atoms at and around the reacting bonds, with all the others held. Each is for r²SCAN+rVV10's own states, and needn't suit a method whose value is between others. DFT's are from central differences of 0.03 Å, which soften the turning of an X–H, so that a free H₂'s or HF's reads up to about 200i cm⁻¹. "}, "known_errors": ["This sort of step missed our check against measurements. Against 4 measured apparent activation energies, of silanes with silica's OH and of water with Al–CH₃, with zero-point terms added, r²SCAN+rVV10 was off by 0.27 eV on average (31% of their mean size), and too low in 2. On the same structures the error was 0.26 eV (30%) in HSE06-D3(BJ), 0.28 eV (33%) in rev-vdW-DF2, 0.48 eV (56%) in RPBE. Of 5 differences over 0.3 eV between those cases, r²SCAN+rVV10 had the right sign in 3, and was off by 0.45 eV (55%) on average. One reference was measured in supercritical CO₂, and one is our slope through two measured rates. No barrier of a metal precursor, or on a nitride, was checked. As a rough test of energies, one molecule's ligand exchanges in r²SCAN+rVV10 released this share of a whole cycle's measured heat, which includes the film's condensation: 72% for Al₂O₃. These checks, and any counts of repeated searches, are from calculations in our DFT code, another code. On our DFT code's structures for 81 cases, VASP's barriers and energies differed from that code's by a mean 0.016 eV in r²SCAN+rVV10 (1.4% of their mean size), by 0.009 eV or less in HSE06-D3(BJ) and RPBE (under 1%), and by 0.031 eV in rev-vdW-DF2 (3%). In the 38 quickest of 64 cases that were repeated whole, r²SCAN+rVV10's values differed by a median 0.013 eV (1%). But three of those searches ended with another path or site, and had values up to fourfold, or 1.5 eV, apart.", "In 97 random steps of this kind, searched with one potential, a second search with twice the tries found a path more than 0.1 eV lower, or one with no barrier, in 16, where barriers averaged 0.9 eV. Three slower ones hadn't ended, and neither search can find a mechanism that wasn't among its routes.", "In our DFT code, a finer k-mesh moved barriers and reaction energies by under 0.01 eV on average (under 1%), and by 0.17 eV at most.", "Energies are electronic ones, extrapolated to no smearing, with no zero-point, thermal or entropy terms and no spin–orbit coupling. They hold for this slab and coverage, and the slab's size wasn't varied for this case."], "doubts": ["Some of these results are doubtful; see the notes after them."], "reacting_bonds": {"site_and_mechanism": "at the grafted Ti, with the molecule's hydrogen going straight to the NMe₂", "bonds_to_form": ["H155–N146", "Ti126–O154"], "bonds_to_break": ["O154–H155"], "bonds_free_to_break_or_stay": ["Ti126–N146"]}, "outcome": "One saddle was found on the path.", "values": [{"quantity": "barrier", "definition": "The energy of the saddle less that of the adsorbed complex. The path itself starts 0.41 eV above the latter, and no barrier between those two was calculated.", "eV": {"r²SCAN+rVV10": 1.41, "HSE06-D3(BJ)": 1.48, "rev-vdW-DF2": 1.36, "RPBE": 1.34}, "agreement": "The slab's 3 methods with dispersion span 0.12 eV, or 9% of r²SCAN+rVV10's value.", "zero_point_term_to_add_eV": {"r²SCAN+rVV10": -0.11}}, {"quantity": "saddle's energy from the gas", "definition": "The energy of the saddle less that of the reactants apart. It's negative where the saddle lies below the gas's level.", "eV": {"r²SCAN+rVV10": 0.21, "HSE06-D3(BJ)": 0.36, "rev-vdW-DF2": 0.29, "RPBE": 0.85}, "agreement": "The slab's 3 methods with dispersion agree on the sign, and span 0.15 eV, or 71% of r²SCAN+rVV10's value. RPBE, without dispersion, has the same sign as r²SCAN+rVV10.", "zero_point_term_to_add_eV": {"r²SCAN+rVV10": 0.01}}, {"quantity": "reverse barrier", "definition": "The energy of the saddle less that of the path's end.", "eV": {"r²SCAN+rVV10": 0.7, "HSE06-D3(BJ)": 0.66, "rev-vdW-DF2": 0.64, "RPBE": 0.55}, "agreement": "The slab's 3 methods with dispersion span 0.06 eV, or 9% of r²SCAN+rVV10's value.", "zero_point_term_to_add_eV": {"r²SCAN+rVV10": -0.18}}, {"quantity": "adsorption energy", "definition": "The energy of the adsorbed complex less that of the reactants apart. It's negative where the gas binds, before it reacts. Only places near the reacting sites were searched.", "eV": {"r²SCAN+rVV10": -1.2, "HSE06-D3(BJ)": -1.12, "rev-vdW-DF2": -1.07, "RPBE": -0.48}, "agreement": "The slab's 3 methods with dispersion agree on the sign, and span 0.13 eV, or 11% of r²SCAN+rVV10's value. RPBE, without dispersion, has the same sign as r²SCAN+rVV10.", "zero_point_term_to_add_eV": {"r²SCAN+rVV10": 0.12}}, {"quantity": "reaction energy", "definition": "The energy of the products apart less that of the reactants apart. It's negative where the step releases energy. The surface after was relaxed from this path's end, and may not be in its lowest form.", "eV": {"r²SCAN+rVV10": -0.59, "HSE06-D3(BJ)": -0.53, "rev-vdW-DF2": -0.53, "RPBE": -0.83}, "agreement": "The slab's 3 methods with dispersion agree on the sign, and span 0.06 eV, or 10% of r²SCAN+rVV10's value. RPBE, without dispersion, has the same sign as r²SCAN+rVV10.", "zero_point_term_to_add_eV": {"r²SCAN+rVV10": 0.05}}, {"quantity": "reaction energy to the lowest product found", "definition": "The same equation's energy, to the lowest product of a separate search over sites and conformers, which a learned potential proposed and DFT relaxed. No path to that product was calculated. This case's series take this value. Its route or site, before it relaxed: at the grafted Ti, with the molecule's proton passed on by an OH bonded to two Zr. In it Zr103 is bonded to O82, O111, O114, O154, O86, O107 and O117; O116 is bonded to H155, Zr104 and Zr93; Ti126 is bonded to O119, N146, O154, N137 and O107; O154 is bonded to H156, Ti126 and Zr103; H155 is bonded to O116.", "eV": {"r²SCAN+rVV10": -0.86, "HSE06-D3(BJ)": -0.79, "rev-vdW-DF2": -0.82, "RPBE": -1.47}, "agreement": "The slab's 3 methods with dispersion agree on the sign, and span 0.07 eV, or 8% of r²SCAN+rVV10's value. RPBE, without dispersion, has the same sign as r²SCAN+rVV10."}, {"quantity": "reaction energy before anything leaves", "definition": "The energy of the path's end less that of the reactants apart.", "eV": {"r²SCAN+rVV10": -0.5, "HSE06-D3(BJ)": -0.3, "rev-vdW-DF2": -0.35, "RPBE": 0.3}, "agreement": "The slab's 3 methods with dispersion agree on the sign, and span 0.20 eV, or 40% of r²SCAN+rVV10's value. RPBE, without dispersion, has the opposite sign to r²SCAN+rVV10.", "zero_point_term_to_add_eV": {"r²SCAN+rVV10": 0.19}}, {"quantity": "desorption energy of what leaves", "definition": "The energy of the products apart less that of the path's end. It includes the surface's relaxation afterwards, and no barrier to it was searched for.", "eV": {"r²SCAN+rVV10": -0.09, "HSE06-D3(BJ)": -0.23, "rev-vdW-DF2": -0.17, "RPBE": -1.13}, "agreement": "The slab's 3 methods with dispersion agree on the sign, and span 0.14 eV. RPBE, without dispersion, has the same sign as r²SCAN+rVV10.", "zero_point_term_to_add_eV": {"r²SCAN+rVV10": -0.13}}], "rate_constants": {"about": "log₁₀ of rates in s⁻¹ over one saddle at one site, by harmonic transition-state theory. Each takes its method's energies, and r²SCAN+rVV10's quantum vibrations of the atoms that the zero-point terms cover, with those under 50 cm⁻¹ raised to that. The spread is that of the methods with dispersion. It isn't the whole error, since tunnelling, other paths, anharmonic motion and the other atoms' entropy are left out. None is given where a barrier is too low for the theory, or from a molecule that the method binds by under 3kT. They haven't been checked against measurements, and aren't rates of growth or etching.", "tables": [{"of": "From the gas over the saddle. It's for a free site and an ideal gas at 1 Torr, and holds while adsorbed molecules mostly desorb again. None is given where they would mostly fill the site.", "rates": [{"celsius": 200, "log10_per_second": {"r²SCAN+rVV10": null, "HSE06-D3(BJ)": null, "rev-vdW-DF2": -1.4, "RPBE": -7.4}}, {"celsius": 300, "log10_per_second": {"r²SCAN+rVV10": -0.1, "HSE06-D3(BJ)": -1.5, "rev-vdW-DF2": -0.9, "RPBE": -5.8}, "spread_in_decades": 1.4}, {"celsius": 400, "log10_per_second": {"r²SCAN+rVV10": 0.1, "HSE06-D3(BJ)": -1.0, "rev-vdW-DF2": -0.5, "RPBE": -4.7}, "spread_in_decades": 1.1}]}, {"of": "From the adsorbed complex over the saddle. The molecule can desorb instead, so this doesn't rank gases by how readily they react.", "rates": [{"celsius": 100, "log10_per_second": {"r²SCAN+rVV10": -5.2, "HSE06-D3(BJ)": -6.2, "rev-vdW-DF2": -4.5, "RPBE": -4.2}, "spread_in_decades": 1.7}, {"celsius": 200, "log10_per_second": {"r²SCAN+rVV10": -1.5, "HSE06-D3(BJ)": -2.2, "rev-vdW-DF2": -1.0, "RPBE": -0.7}, "spread_in_decades": 1.2}, {"celsius": 300, "log10_per_second": {"r²SCAN+rVV10": 0.9, "HSE06-D3(BJ)": 0.3, "rev-vdW-DF2": 1.4, "RPBE": 1.6}, "spread_in_decades": 1.1}, {"celsius": 400, "log10_per_second": {"r²SCAN+rVV10": 2.7, "HSE06-D3(BJ)": 2.1, "rev-vdW-DF2": 3.0, "RPBE": 3.2}, "spread_in_decades": 0.9}]}]}, "notes": ["HSE06-D3(BJ)'s exact exchange is on VASP's coarser grid (PRECFOCK = Fast). "], "states": {"about": "All of these are r²SCAN+rVV10's, unless a key names another method. An atom's number is its place in the cell, and a bonded neighbour is any atom within about 1.3 times the sum of the covalent radii, which at a saddle can be a mere contact. Energies count from the surface before the step, with any arriving gas far away. An imaginary wavenumber is from DFT's curvature along a direction that the optimiser's model gave, so its size is roughly a lower limit. Stiff vibrations are the harmonic ones above 1300 cm⁻¹, of the atoms around the reacting bonds alone. A slab's gap and edges are those of the whole thin slab at its k-points, surface states and underside included, so they aren't the material's own. Where a molecule has no bound empty level, its LUMO is a state of its box. The dipole is the whole cell's, and is positive where its positive end is on top. Bader's charges are from VASP's smooth valence density, in basins that critic2 found, and in tests lay up to 0.23 e from those of our DFT code (about 6% of Si's, and 10% of H's). ", "in_order": [{"state": "the surface before the step", "is": "a minimum", "lengths_Å": {"Ti126–N146": 1.94}, "bonded_neighbours_Å": {"Ti126": "O119 1.76, O107 2.09, N146 1.94, N137 2.07, N128 2.09", "N146": "C145 1.45, C147 1.45, Ti126 1.94"}, "bader_charges_e": {"Ti126": 2.12, "N146": -1.23}, "gap_eV": {"r²SCAN+rVV10": 3.05, "HSE06-D3(BJ)": 4.07}, "band_edges_from_the_vacuum_eV": {"r²SCAN+rVV10": {"highest_filled": -4.98, "lowest_empty": -1.93}, "HSE06-D3(BJ)": {"highest_filled": -5.57, "lowest_empty": -1.49}}, "dipole_e_Å": 0.21}, {"state": "the arriving gas", "is": "a molecule of H₂O", "lengths_Å": {"O154–H155": 0.96}, "stiff_vibrations_per_cm": [1629, 3778, 3882], "bonded_neighbours_Å": {"O154": "H155 0.96, H156 0.96", "H155": "O154 0.96"}, "bader_charges_e": {"O154": -1.25, "H155": 0.62}, "homo_lumo_gap_eV": {"r²SCAN+rVV10": 7.19, "HSE06-D3(BJ)": 7.95}}, {"state": "the adsorbed complex", "is": "a minimum off the path, the lowest that was found with the gas whole, which may lie at another site", "energy_eV": -1.2, "lengths_Å": {"O154–H155": 0.98, "O154–Zr101": 2.37, "H156–Zr101": 2.72}, "bonded_neighbours_Å": {"Zr101": "O80 2.04, O106 2.06, O112 2.09, O95 2.15, O110 2.16, O90 2.28, O154 2.37", "O154": "H156 0.97, H155 0.98, Zr101 2.37", "H155": "O154 0.98", "H156": "O154 0.97"}, "bader_charges_e": {"Zr101": 2.67, "O154": -1.33, "H155": 0.67, "H156": 0.67, "sum over the atoms from the gas": 0.01}, "gap_eV": {"r²SCAN+rVV10": 3.03, "HSE06-D3(BJ)": 4.14}, "dipole_e_Å": 0.28, "other_bonds_since_the_reactants": "Zr101–O154 formed"}, {"state": "the path's start", "is": "a minimum", "energy_eV": -0.8, "lengths_Å": {"H155–N146": 4.2, "Ti126–O154": 4.4, "O154–H155": 0.97, "Ti126–N146": 1.95}, "other_bonds_since_the_reactants": "Zr105–O154 formed"}, {"state": "the saddle", "is": "a saddle", "energy_eV": 0.21, "lengths_Å": {"H155–N146": 1.34, "Ti126–O154": 2.49, "O154–H155": 1.18, "Ti126–N146": 2.13}, "angles_deg": {"O154–H155–N146": 156, "Ti126–N146–H155": 74, "H155–O154–Ti126": 62, "N146–Ti126–O154": 64}, "imaginary_wavenumber_per_cm": 897, "bonded_neighbours_Å": {"Ti126": "O119 1.76, O107 2.00, O154 2.49, N128 2.07, N146 2.13, N137 2.14", "N146": "H155 1.34, C145 1.46, C147 1.47, Ti126 2.13", "O154": "H156 0.97, H155 1.18, Ti126 2.49", "H155": "O154 1.18, N146 1.34"}, "bader_charges_e": {"Ti126": 2.17, "N146": -1.26, "O154": -1.28, "H155": 0.56}, "gap_eV": {"r²SCAN+rVV10": 2.86, "HSE06-D3(BJ)": 4.02}, "dipole_e_Å": 0.28}, {"state": "the path's end", "is": "a minimum", "energy_eV": -0.5, "lengths_Å": {"H155–N146": 1.02, "Ti126–O154": 2.0, "O154–H155": 2.27, "Ti126–N146": 2.3}, "bonded_neighbours_Å": {"Ti126": "O119 1.79, O107 1.95, O154 2.00, N128 2.09, N137 2.20, N146 2.30", "N146": "H155 1.02, C145 1.47, C147 1.47, Ti126 2.30", "O154": "H156 0.97, Ti126 2.00", "H155": "N146 1.02"}, "bader_charges_e": {"Ti126": 2.2, "N146": -1.2, "O154": -1.27, "H155": 0.46}, "gap_eV": {"r²SCAN+rVV10": 3.03, "HSE06-D3(BJ)": 4.17}, "dipole_e_Å": 0.7}, {"state": "the surface after the step", "is": "a minimum", "lengths_Å": {"Ti126–O154": 1.86}, "stiff_vibrations_per_cm": [3862], "bonded_neighbours_Å": {"Ti126": "O119 1.76, O154 1.86, O107 2.05, N137 2.04, N128 2.07", "O154": "H156 0.96, Ti126 1.86"}, "bader_charges_e": {"Ti126": 2.17, "O154": -1.24}, "gap_eV": {"r²SCAN+rVV10": 3.7, "HSE06-D3(BJ)": 4.81}, "band_edges_from_the_vacuum_eV": {"r²SCAN+rVV10": {"highest_filled": -5.85, "lowest_empty": -2.14}, "HSE06-D3(BJ)": {"highest_filled": -6.5, "lowest_empty": -1.7}}, "dipole_e_Å": 0.07}, {"state": "the leaving gas", "is": "a molecule of C₂H₇N", "lengths_Å": {"H155–N146": 1.01}, "bonded_neighbours_Å": {"N146": "H155 1.01, C145 1.45, C147 1.45", "H155": "N146 1.01"}, "bader_charges_e": {"N146": -1.14, "H155": 0.39}, "homo_lumo_gap_eV": {"r²SCAN+rVV10": 5.13, "HSE06-D3(BJ)": 5.61}}]}, "structures": {"about": "Positions in Å of the reacting groups and the atoms that hold them, with the vacuum along +z. The slab is periodic in its plane, so two bonded atoms may be printed a cell apart. The minima and saddles are r²SCAN+rVV10's.", "the path's start": "Zr105 4.30 -0.15 14.86; O107 9.77 1.65 15.10; O119 7.54 1.51 16.42; Ti126 9.18 1.53 17.09; N128 10.00 3.45 17.13; N137 10.16 -0.27 17.00; C145 9.58 1.24 20.12; N146 8.71 1.48 18.99; C147 7.37 1.74 19.47; H148 10.62 1.10 19.80; H149 9.56 2.08 20.83; H150 9.28 0.34 20.68; H151 6.72 2.06 18.65; H152 6.93 0.84 19.94; H153 7.36 2.53 20.23; O154 4.86 0.73 17.06; H155 5.01 0.00 17.67; H156 5.75 1.12 16.90", "the saddle": "Zr105 4.31 -0.16 14.78; O107 9.84 1.65 15.14; O119 7.78 2.47 16.37; Ti126 9.22 1.72 17.04; N128 10.26 3.48 17.23; N137 10.15 -0.21 17.01; C145 9.51 1.14 20.21; N146 8.70 1.62 19.10; C147 7.65 2.50 19.62; H148 10.31 0.50 19.87; H149 9.96 1.98 20.77; H150 8.90 0.57 20.93; H151 7.07 2.93 18.80; H152 6.96 1.95 20.28; H153 8.07 3.33 20.21; O154 7.31 0.22 17.61; H155 7.94 0.70 18.50; H156 6.69 0.94 17.41", "the path's end": "Zr105 4.31 -0.15 14.78; O107 9.88 1.65 15.11; O119 8.03 2.97 16.18; Ti126 9.19 1.83 16.92; N128 10.38 3.50 17.36; N137 10.18 -0.14 17.02; C145 9.58 1.72 20.25; N146 8.62 1.62 19.14; C147 7.40 2.39 19.45; H148 10.49 1.17 20.01; H149 9.84 2.77 20.41; H150 9.16 1.32 21.18; H151 6.66 2.22 18.67; H152 6.98 2.09 20.42; H153 7.64 3.45 19.48; O154 7.60 0.62 16.88; H155 8.34 0.65 19.03; H156 6.83 1.19 16.73"}, "notes_on_the_results": {"doubts": ["The path's start lies 0.41 eV above the adsorbed complex. No path up to it was converged, so a higher saddle may lie there. Or a much easier way may start from that complex.", "The products apart lie below the path's end, so the surface or the molecule has rearranged, and the desorption energy is no plain binding energy.", "Another proposed path, which might be lower, came to nothing in DFT. It reacted in another way first.", "In the adsorbed complex, from which the barrier counts, the gas is bonded to Zr101 and not to the reacting site. It binds there by 1.20 eV in r²SCAN+rVV10, so much of that value may be its release, and not the reaction's own barrier."]}, "run_times": ["search for the lowest product with the learned potential PET-MAD and D3(BJ), 2 runs (156 to 163 atoms): 483 to 882 s each on 16 vCPUs (AMD EPYC, Intel Xeon).", "first guesses at the step's saddles with the learned potential PET-MAD and D3(BJ), 2 runs (156 to 163 atoms): 546 to 899 s each on 16 vCPUs (AMD EPYC, Intel Xeon).", "relaxations with a learned potential, and not DFT, 3 runs (146 to 156 atoms): 42 to 59 s each on one shared H100.", "checks of the proposed structures with the learned potential PET-MAD and D3(BJ), 3 runs (156 to 163 atoms): 75 to 527 s each on 8 vCPUs (AMD EPYC, Intel Xeon).", "r²SCAN+rVV10 relaxation in VASP, with the learned potential PET-MAD choosing the steps (126 atoms): 904 s on 16 vCPUs (Intel Xeon).", "r²SCAN+rVV10 single point in VASP, after a rough start in RPBE, 16 runs (126 to 156 atoms): 394 to 1,975 s each on 32 vCPUs (AMD EPYC, Intel Xeon).", "r²SCAN+rVV10 relaxation of a molecule in VASP, with the learned potential PET-MAD choosing the steps, 5 runs (3 to 37 atoms): 92 to 5,798 s each on 8 vCPUs (AMD EPYC, Intel Xeon).", "r²SCAN+rVV10 single point of a molecule in VASP, after a rough start in RPBE, 4 runs (3 to 37 atoms): 86 to 748 s each on 8 vCPUs (AMD EPYC, Intel Xeon).", "r²SCAN+rVV10 relaxation in VASP, with the learned potential PET-MAD choosing the steps, 12 runs (146 to 156 atoms): 501 to 3,613 s each on 32 vCPUs (AMD EPYC, Intel Xeon).", "search for the step's paths with the learned potential PET-MAD and D3(BJ) (156 atoms): 6,963 s on 16 vCPUs (Intel Xeon).", "searches for saddles and their ends with a learned potential, and not DFT, 3 runs (156 atoms): 19 to 422 s each on one shared H100.", "turning groups about their bonds, with no energies: 4 s on 4 vCPUs (AMD EPYC).", "r²SCAN+rVV10 search for saddles and their ends in VASP, with the learned potential PET-MAD choosing the steps (156 atoms): 20,674 s on 32 vCPUs (AMD EPYC).", "rev-vdW-DF2 single point in VASP, after a rough start in RPBE, 6 runs (146 to 156 atoms): 936 to 1,733 s each on 16 vCPUs (AMD EPYC, Intel Xeon).", "RPBE single point in VASP, after a rough start in RPBE, 6 runs (146 to 156 atoms): 343 to 1,430 s each on 16 vCPUs (AMD EPYC, Intel Xeon).", "HSE06-D3(BJ) single point in VASP, after a rough start in RPBE, 6 runs (146 to 156 atoms): 1,525 to 8,241 s each on 32 vCPUs (AMD EPYC).", "rev-vdW-DF2 single point of a molecule in VASP, after a rough start in RPBE, 2 runs (3 to 10 atoms): 31 to 48 s each on 8 vCPUs (AMD EPYC, Intel Xeon).", "RPBE single point of a molecule in VASP, after a rough start in RPBE, 2 runs (3 to 10 atoms): 17 to 24 s each on 8 vCPUs (AMD EPYC).", "HSE06-D3(BJ) single point of a molecule in VASP, after a rough start in RPBE, 2 runs (3 to 10 atoms): 25 to 38 s each on 8 vCPUs (AMD EPYC, Intel Xeon).", "r²SCAN+rVV10 force constants by finite differences in VASP, 5 runs (146 to 156 atoms): 6,039 to 21,728 s each on 32 vCPUs (AMD EPYC).", "r²SCAN+rVV10 force constants by finite differences in VASP, 2 runs (3 to 10 atoms): 363 to 1,688 s each on 8 vCPUs (AMD EPYC)."]}